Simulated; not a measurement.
{"what": "The least recoil energy that knocks F off a surface, as in sputtering and in the ion step of plasma atomic layer etching", "surface": "a rearranged form of fluorinated β-Ga₂O₃(010), with terminal F and bridging F", "kick": "It's given to the F atom, 25° from the outward normal, towards one azimuth that was drawn at random from those with no atom straight ahead.", "series": "Other records change the material, its ending, the modifier, its coverage, the kicked atoms or the angle.", "method": "Born–Oppenheimer molecular dynamics in plane-wave PAW DFT, with r²SCAN in VASP, a cutoff of 400 eV and no dipole correction. It has Γ alone, Gaussian smearing of 0.08 eV, whose free energy it follows, and the PAW files F, Ga_d and O.", "search": "The kicked atoms are given one common velocity, and the rest start still, at 0 K. Velocity Verlet moves them on VASP's forces, with no thermostat and a time step that keeps each move under about 0.1 Å. As bonds stretch, the electrons are solved again from spin-polarised starts, and a lower state is taken. A trial near the threshold then goes back to about where that state became the lower. The energy that it still gains is added to the outward motion of the kicked atoms and their ligands. A trial ends once the leading atom has turned back, or has come clear, with whatever it carries, by 2.5 Å more than the covalent radii's sum and at least 4 Å, or by 0.8 Å less once it's over the whole slab and pulled by under 0.2 eV/Å. One that does neither in 1.6 ps or 700 steps, or that nears the slab's next image, counts as not leaving. One that is clear counts as leaving if it has energy to spare. That is its kinetic energy along the normal, less the binding that remains and the numerical drift of the total energy, of which a hot molecule, or one with atoms that weren't kicked, is charged only its rise's share. The binding comes from the slab and the fragment calculated apart, each neutral and as it stands. Kicks are tried until one that takes it off and one that doesn't lie within 6%. That assumes that a stronger kick never does less, which can fail where the atom runs into others or can take them with it. Where that seemed likely, a weaker kick was tried too.", "limits": "This is one site and one direction, and counts only the first flight. What leaves is taken to be neutral, and the electrons stay in their lowest state that was found. Their total spin is free to change, which a real flight may be too quick for, and would then cost more. There are no vibrations, which would spread the threshold, and no spin–orbit coupling, which would lower it for a heavy open-shell atom. It isn't the ion energy at which sputtering begins, since an ion passes on only part of its energy, and that has to be turned outwards.", "check_against_measurements": "Three thresholds in r²SCAN were checked against electron-beam damage. A threshold's largest part is the energy to free an atom, which was checked by 24 elements' cohesive energies, without zero-point or spin–orbit terms. In r²SCAN those are a mean of 0.36 eV (6%) off, and the differences between elements 0.51 eV (25%), of which 94% have the right sign. The three thresholds meet the marks that were set beforehand, and those differences miss theirs, of 20%. Neither check has a surface of this sort, so it's unchecked.", "slab": "Ga₄₈F₃₂O₅₆, over 137 Å². The slab was cut from the bulk crystal, with 6 planes, of which the lowest 2 are held. Some of the top layer's O were each exchanged for two F, at places that were sought with the learned potential PET-MAD and ranked in r²SCAN+rVV10. Its back has the same ending, which is held too. All that, and any count in its name, describes the surface as it was first made. A further search with nothing added, on learned potentials and then in DFT, found a rearranged form, which is the start here. Its energy against the first, in eV a cell, is -0.71 in r²SCAN+rVV10, -0.22 in RPBE and -0.39 in rev-vdW-DF2. Back bonds broken: 4 Ga–O and 4 Ga–F. New ones: 7 Ga–O and 4 Ga–F. A real surface needn't have this form. Its lattice is r²SCAN+rVV10's, from our DFT code. Its free atoms were relaxed in r²SCAN in VASP, to a largest force of 0.04 eV/Å.", "threshold_in_r²SCAN": {"eV": 5.91, "between_eV": [5.761, 6.078], "found": "where the spare energy vanishes, by interpolation", "the_F_leaves_just_above_it_as": "F", "ratio_to_the_frozen_removal_energy": 1.15}, "the_kicked_atoms": {"about": "In r²SCAN, before the kick. Bonds are judged by distance, up to 1.25 times the covalent radii's sum, but none is counted between a compound's cations, and only one for an H on a non-metal. Bader's charges scatter by about 0.1 e between like atoms.", "kicked_mass_Da": 19.0, "depth_of_the_F_under_the_highest_atom_Å": 0.0, "bonds_to_the_rest_Å": {"F–Ga": [1.73]}, "Bader_charges_e": {"the_kicked_F": -0.67, "mean_of_the_atoms_that_hold_it": {"Ga": 2.04}}, "the_slab's_gap_on_these_k_points_eV": 3.38}, "frozen_removal_energy": {"about": "The energy to take the kicked atoms far away with every atom frozen, theirs and the slab's, as single points on the r²SCAN structure. The slab and the free atoms are each neutral, and each the lowest that a few starting spins led to. The other methods start from r²SCAN's electronic states, and only rVV10 has long-range dispersion. Nothing relaxes, so it's more than a desorption energy.", "eV": {"r²SCAN": 5.16, "r²SCAN+rVV10": 5.21, "PBEsol": 5.5, "RPBE": 4.95, "HSE06": 5.06}, "the_methods": "agree that it costs energy", "spread_eV": 0.55, "spread_%_of_r²SCAN's": 10.7, "moments_in_r²SCAN_μB": {"free F": 1, "the slab that is left": 1.0}}, "trials_in_r²SCAN": [{"kick_eV": 5.761, "outcome": "F comes clear, but would fall back", "after_fs": 77, "steps_calculated": 34, "highest_rise_Å": 2.06, "kinetic_energy_along_the_normal_eV": 0.1, "binding_that_remains_eV": 0.13, "spare_eV": -0.12, "gained_by_changes_of_spin_state_eV": 0.01, "drift_of_the_total_energy_%_of_the_kick": 1.7}, {"kick_eV": 6.078, "outcome": "F leaves", "after_fs": 67, "steps_calculated": 32, "highest_rise_Å": 2.21, "kinetic_energy_along_the_normal_eV": 0.31, "binding_that_remains_eV": 0.1, "spare_eV": 0.14, "gained_by_changes_of_spin_state_eV": 0.01, "drift_of_the_total_energy_%_of_the_kick": 1.1}, {"kick_eV": 6.536, "outcome": "F leaves", "after_fs": 56, "steps_calculated": 31, "highest_rise_Å": 2.26, "kinetic_energy_along_the_normal_eV": 0.69, "binding_that_remains_eV": 0.12, "spare_eV": 0.5, "gained_by_changes_of_spin_state_eV": 0.01, "drift_of_the_total_energy_%_of_the_kick": 1.2}, {"kick_eV": 8.305, "outcome": "F leaves", "after_fs": 40, "steps_calculated": 30, "highest_rise_Å": 2.31, "kinetic_energy_along_the_normal_eV": 2.17, "binding_that_remains_eV": 0.15, "spare_eV": 1.95, "gained_by_changes_of_spin_state_eV": 0.02, "drift_of_the_total_energy_%_of_the_kick": 0.9}], "the_slowest_flight_that_left": {"about": "In r²SCAN, after the kick of 6.078 eV. The rise, the kinetic energy and the pull are along the normal, for the centre of mass of the kicked atoms with any ligands that hung on them, less any that have broken away. Their moment is that within the PAW spheres, which hold only part of it.", "columns": ["fs", "rise_Å", "kinetic_energy_eV", "the_cell's_potential_energy_eV", "pull_back_eV_per_Å", "moment_μB"], "rows": [[8.54, 0.56, 3.14, 1.95, 4.06, 0.0], [17.94, 1.0, 1.55, 3.62, 2.91, 0.0], [35.38, 1.55, 0.64, 4.71, 1.0, 0.6], [58.34, 2.05, 0.35, 5.21, 0.32, 0.73]], "hardest_pull_eV_per_Å": 4.24, "at_a_rise_of_Å": 0.48, "as_F_comes_clear": {"angle_from_the_normal_deg": 48, "kinetic_energy_of_its_sideways_motion_eV": 0.38, "kinetic_energy_of_the_slab_eV": 0.16, "largest_move_of_an_atom_of_the_slab_Å": 0.33}}, "least_energy_of_a_particle_that_could_give_the_kick": {"about": "By the kinematics of one elastic head-on collision, from the r²SCAN threshold. They hold only for one direct hit from behind the atom, as by an electron that has crossed a thin foil, and aren't thresholds for a plasma's ions.", "an_ion_eV": {"He": 10.3, "Ne": 5.92, "Ar": 6.77, "Kr": 9.81, "Xe": 13.4}, "an_electron_keV": 48.9}, "tests_of_the_method": {"The frozen removal energy in r²SCAN on a shifted 2×2 mesh": {"eV": 5.18, "difference_eV": 0.02, "difference_%": 0.4}, "The frozen removal energy in r²SCAN with harder or semicore PAW files at 600 eV": {"eV": 5.16, "difference_eV": 0.0, "difference_%": 0.0}}, "structure": {"about": "In Å, with atoms counted from 0.", "cell": [[11.595, 0.0, 0.0], [-2.913, 11.854, 0.0], [0.0, 0.0, 24.6]], "symbols": ["F", "F", "F", "F", "F", "F", "F", "F", "Ga", "Ga", "Ga", "Ga", "F", "F", "F", "F", "Ga", "Ga", "Ga", "Ga", "O", "O", "O", "O", "F", "F", "F", "F", "O", "O", "O", "O", "O", "O", "O", "O", "Ga", "Ga", "Ga", "Ga", "Ga", "Ga", "Ga", "Ga", "O", "O", "O", "O", "O", "O", "Ga", "Ga", "O", "O", "O", "O", "Ga", "Ga", "Ga", "Ga", "O", "O", "O", "Ga", "Ga", "O", "O", "O", "O", "Ga", "Ga", "Ga", "Ga", "O", "O", "O", "O", "Ga", "Ga", "F", "F", "Ga", "Ga", "O", "O", "Ga", "Ga", "O", "O", "O", "O", "Ga", "Ga", "Ga", "Ga", "O", "O", "O", "Ga", "Ga", "O", "O", "O", "O", "Ga", "Ga", "Ga", "Ga", "O", "O", "O", "O", "O", "Ga", "Ga", "Ga", "Ga", "O", "O", "O", "O", "F", "F", "O", "F", "F", "F", "F", "F", "F", "F", "F", "F", "F", "F", "F"], "positions": [[8.244, 10.016, 2.0], [0.421, 1.846, 2.002], [6.208, 1.847, 2.006], [2.45, 10.017, 2.001], [1.438, 5.93, 2.186], [7.235, 5.93, 2.186], [10.134, 5.93, 2.371], [4.337, 5.929, 2.371], [0.072, 5.023, 3.224], [8.6, 6.838, 3.224], [2.802, 6.839, 3.224], [5.868, 5.022, 3.224], [7.126, 11.844, 3.573], [1.545, 0.019, 3.572], [7.342, 0.02, 3.572], [1.327, 11.842, 3.574], [7.489, 9.884, 3.566], [1.18, 1.976, 3.566], [6.975, 1.976, 3.567], [1.692, 9.885, 3.566], [7.253, 3.825, 3.608], [1.418, 8.035, 3.608], [7.216, 8.034, 3.609], [1.456, 3.826, 3.609], [10.237, 3.793, 3.646], [-1.565, 8.067, 3.646], [4.232, 8.066, 3.645], [4.438, 3.794, 3.647], [0.161, 9.838, 4.921], [5.959, 9.839, 4.92], [8.508, 2.022, 4.923], [2.711, 2.022, 4.922], [0.003, 5.939, 4.832], [8.669, 5.922, 4.832], [5.8, 5.938, 4.832], [2.871, 5.923, 4.832], [-0.009, 7.841, 4.893], [8.68, 4.019, 4.893], [5.79, 7.84, 4.894], [2.882, 4.02, 4.894], [-1.396, 10.79, 5.053], [10.066, 1.071, 5.054], [4.402, 10.79, 5.053], [4.268, 1.071, 5.055], [8.567, 10.038, 5.085], [0.104, 1.822, 5.086], [5.9, 1.823, 5.087], [2.77, 10.037, 5.085], [-1.284, 7.899, 6.393], [9.956, 3.969, 6.386], [-0.033, 4.853, 6.335], [8.695, 7.009, 6.336], [-1.368, 11.777, 6.615], [10.062, 0.063, 6.605], [1.333, 8.006, 6.491], [7.336, 3.865, 6.479], [1.35, 1.843, 6.538], [7.344, 9.995, 6.574], [5.687, 7.768, 8.023], [3.004, 4.084, 7.931], [8.573, 2.083, 7.972], [0.124, 9.753, 8.054], [2.832, 5.993, 7.915], [4.342, 1.079, 8.17], [4.342, 10.813, 8.142], [5.929, 1.969, 8.044], [2.756, 9.907, 7.999], [4.354, 7.909, 9.489], [4.259, 4.006, 9.422], [5.846, 4.939, 9.543], [2.859, 6.887, 9.513], [7.187, 2.024, 9.479], [1.603, 9.828, 9.49], [7.232, 0.067, 9.639], [1.39, 11.797, 9.676], [7.426, 3.947, 9.538], [1.285, 7.904, 9.636], [4.472, 8.916, 11.103], [3.26, 3.783, 10.985], [5.796, 5.848, 11.043], [2.776, 5.76, 10.947], [5.832, -0.061, 11.112], [5.816, 11.975, 11.094], [-7.053, 7.87, 6.427], [4.151, 3.983, 6.391], [-5.836, 4.876, 6.363], [2.926, 7.012, 6.349], [-7.181, 11.813, 6.584], [4.256, 0.064, 6.606], [-4.46, 8.015, 6.467], [1.539, 3.849, 6.478], [-4.454, 1.87, 6.541], [1.528, 10.009, 6.534], [-0.137, 7.774, 7.918], [-2.806, 4.091, 7.921], [2.779, 2.074, 7.976], [-5.71, 9.792, 8.007], [-2.914, 5.993, 7.897], [-1.458, 1.078, 8.169], [-1.461, 10.76, 8.179], [0.15, 1.941, 8.047], [-3.069, 9.92, 8.092], [-1.33, 7.82, 9.488], [-1.546, 3.966, 9.406], [0.03, 4.842, 9.43], [-2.974, 6.985, 9.457], [1.401, 2.031, 9.472], [-4.392, 9.8, 9.549], [1.473, 0.012, 9.698], [-4.329, 11.831, 9.683], [1.617, 3.942, 9.488], [-4.502, 7.928, 9.399], [-5.717, 10.063, 10.901], [-0.171, 7.842, 10.939], [-2.637, 3.784, 10.937], [0.026, -0.03, 11.078], [0.011, 12.032, 11.074], [0.041, 5.875, 7.904], [2.722, 2.004, 10.826], [5.819, 5.863, 7.938], [5.597, 13.823, 10.833], [-1.428, 11.75, 12.277], [-1.912, 3.994, 12.508], [2.89, 9.937, 10.872], [0.038, 1.881, 10.858], [0.034, 5.896, 10.94], [-0.387, 7.965, 12.648], [4.338, 0.034, 12.296], [3.832, 3.931, 12.62], [4.342, 11.861, 12.336], [5.774, 1.844, 10.85], [7.306, 11.964, 12.309], [0.098, 9.905, 10.839], [-2.965, 9.932, 10.888], [-2.892, 5.844, 10.884], [4.192, 7.907, 12.493]], "held_atoms": [0, 1, 2, 3, 4, 5, 6, 7, 8, 9, 10, 11, 12, 13, 14, 15, 16, 17, 18, 19, 20, 21, 22, 23, 24, 25, 26, 27, 28, 29, 30, 31, 32, 33, 34, 35, 36, 37, 38, 39, 40, 41, 42, 43, 44, 45, 46, 47], "kicked_atoms": [126], "direction_of_the_kick": [-0.22, -0.361, 0.906], "moves_of_over_0.2_Å_by_the_end_of_the_trial_at_6.078_eV": {"Ga 113": [-0.08, -0.04, 0.32], "F 126": [-0.73, -1.5, 2.21], "F 132": [-0.02, -0.09, 0.24]}}, "run_times": ["r²SCAN relaxation in VASP (136 atoms): 2,254 s on 32 vCPUs (AMD EPYC).", "single point in VASP (r²SCAN), 10 runs (135 to 136 atoms): 112 to 1,006 s each on 32 vCPUs (AMD EPYC, Intel Xeon).", "single points of a free atom or molecule in VASP, in several spin states (r²SCAN), 2 runs (1 atoms): 45 to 84 s each on 16 vCPUs (AMD EPYC).", "a leg of a r²SCAN trajectory in VASP, 6 runs (136 atoms): 1,185 to 5,279 s each on 32 vCPUs (AMD EPYC, Intel Xeon).", "single points in VASP (r²SCAN, r²SCAN+rVV10, PBEsol, RPBE), 2 runs (135 to 136 atoms): 411 to 792 s each on 32 vCPUs (AMD EPYC, Intel Xeon).", "single points of a free atom or molecule in VASP, in several spin states (r²SCAN, r²SCAN+rVV10, PBEsol, RPBE) (1 atoms): 59 s on 16 vCPUs (AMD EPYC).", "r²SCAN single point in VASP, with Bader's charges by critic2 (136 atoms): 145 s on 32 vCPUs (AMD EPYC).", "single points in VASP (r²SCAN, HSE06), 2 runs (135 to 136 atoms): 1,221 to 2,964 s each on 32 vCPUs (AMD EPYC, Intel Xeon).", "single points of a free atom or molecule in VASP, in several spin states (r²SCAN, HSE06) (1 atoms): 47 s on 16 vCPUs (AMD EPYC)."]}